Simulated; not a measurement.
{"formula": "La2Rh3AgSn4", "space_group": "P-4m2", "property": "band gap", "method": {"name": "HSE06, without phonons or spin–orbit coupling", "program": "dft", "known_error": "In our tests HSE06 closed several narrow gaps, of up to 0.3 eV, and an optical one of 0.75 eV. A zero can also be false where the real crystal has a lower symmetry."}, "values": {"band_gap_eV": 0.0, "band_gap_with_spin_orbit_eV": null}, "structure": {"cell": {"a": 4.595, "c": 10.652}, "sites": [["La", "2g", 0, 0.5, 0.2521], ["Rh", "1a", 0, 0, 0], ["Rh", "2g", 0, 0.5, 0.6245], ["Ag", "1b", 0.5, 0.5, 0], ["Sn", "1c", 0.5, 0.5, 0.5], ["Sn", "1d", 0, 0, 0.5], ["Sn", "2g", 0, 0.5, 0.8661]], "relaxed_in": "r²SCAN", "starting_structure": "a calculated one from the Alexandria database"}, "ground_state": {"method": "r²SCAN", "program": "dft", "energy_above_hull_meV_per_atom": 39, "band_gap_eV": 0.0, "band_gap_with_spin_orbit_eV": 0.0, "magnetic_order": "none"}, "notes_on_the_results": {"notes": ["HSE06 with spin–orbit coupling wasn't run, since so plain a metal would have no gap with it either."]}, "run_times": {"this_property": ["HSE06 single point with band energies (10 atoms, 72 k-points, bands at 5 k-points): 39 s on 16 vCPUs (AMD EPYC)."]}}